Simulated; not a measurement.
{"formula": "Pd6In5Sn", "space_group": "Cmmm", "property": "plasma frequency and Fermi velocity", "method": {"name": "r²SCAN", "program": "The DFT code and BoltzTraP2 26.3.1", "known_error": "In our tests on 28 metals, its plasma frequencies missed the measured ones by 13% in the median and were mostly too high, most of all in the magnets Fe and FeSn, at 1.7 and 2.6 times the measured."}, "notes": ["BoltzTraP2 interpolated the bands from 1134 irreducible k-points. The sums over the Fermi surface are at 300 K, without spin–orbit coupling. The plasma frequency is Drude's, unscreened. All electrons are taken to have one mean free path λ, which isn't calculated. Correlations that make electrons heavier are left out."], "values": {"plasma_frequency_eV": 6.44, "rms_fermi_velocity_1e5_m_per_s": 9.55, "resistivity_times_mean_free_path_1e-16_ohm_m2": 11.9, "lowest_plasma_frequency_eV": 6.37, "highest_plasma_frequency_eV": 6.55, "resistivity_times_mean_free_path_along_best_axis_1e-16_ohm_m2": 11.5, "resistivity_times_mean_free_path_along_worst_axis_1e-16_ohm_m2": 12.7}, "structure": {"cell": {"a": 4.629, "b": 13.879, "c": 6.578}, "sites": [["Pd", "4k", 0, 0, 0.2511], ["Pd", "8n", 0, 0.3345, 0.2499], ["In", "2b", 0.5, 0, 0], ["In", "4i", 0, 0.1672, 0], ["In", "4j", 0, 0.1684, 0.5], ["Sn", "2c", 0.5, 0, 0.5]], "relaxed_in": "r²SCAN", "starting_structure": "a calculated one from the Alexandria database"}, "ground_state": {"method": "r²SCAN", "program": "dft", "energy_above_hull_meV_per_atom": 35, "magnetic_order": "none"}, "notes_on_the_results": {"notes": ["The plasma frequency is 6.55 eV along a, 6.40 along c and 6.37 along b, with a root mean square of 6.44. On their own k-mesh, these sums have 0.31 states per eV and atom at the Fermi level.", "The resistivity times λ is 11.5 × 10⁻¹⁶ Ω m² along c, 11.6 along a and 12.7 along b, with a harmonic mean of 11.9."]}, "run_times": {"this_property": ["r²SCAN single point with band energies, 8 runs (12 atoms, 192 k-points): from 11 s (bands at 320 k-points) to 52 s (bands at 567 k-points) on 16 vCPUs, summing to 3.2 min.", "BoltzTraP2, band interpolation and Boltzmann transport, 4 runs (12 atoms, 8 bands): from 12 s (72 irreducible k-points) to 19 s (1,134 irreducible k-points) on 4 vCPUs (Intel Xeon), summing to 60 s.", "Together these used 56 vCPU-minutes."]}}